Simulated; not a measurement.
{"formula": "WNiIr2", "space_group": "I4/mmm", "property": "Bader charges", "method": {"name": "r²SCAN, with Bader's analysis of the density", "program": "our DFT code", "known_error": "In our tests on over 100 crystals, our DFT code's and VASP's mean charges of an element differed by 0.01 e in the median, and by about 0.3 e at most, in perchlorates, where our DFT code's match a calculation with all the electrons."}, "notes": ["A Bader charge is not an oxidation state: in a salt it's usually smaller, and in an alloy it also counts how the atoms share the space.", "Our own script averages the atoms' charges, and gives any maximum of the density on a bond between two like atoms of a non-metal or metalloid to those atoms.", "Electrons between the atoms, as in an electride, count as an atom's unless the density has a maximum there.", "The values leave out spin–orbit coupling."], "caution": "The crystal's structure or ground state is in some doubt; see the notes after the results.", "structure": {"cell": {"a": 3.855, "c": 7.38}, "sites": [["W", "2a", 0, 0, 0], ["Ni", "2b", 0, 0, 0.5], ["Ir", "4d", 0, 0.5, 0.25]], "relaxed_in": "r²SCAN", "starting_structure": "a calculated one from the Alexandria database"}, "values": {"mean_charges_e": {"W": 1.25, "Ni": 0.09, "Ir": -0.67}, "mean_basin_volumes_Å3": {"W": 12.4, "Ni": 10.2, "Ir": 16.1}}, "ground_state": {"method": "r²SCAN", "program": "our DFT code", "energy_above_hull_meV_per_atom": 48, "magnetic_order": "ferromagnetic", "kind_of_order_is_decided_in_this_method": false}, "notes_on_the_results": {"notes": ["The remaining notes are on the crystal's structure and ground state.", "The crystal lies 48 meV per atom above another structure of this formula, one from our own calculations in space group Pmmn.", "The magnetic order is undecided, since the lowest states are too close to rank with confidence. DFT often gives a metal weak moments that the real one lacks, so this one's may not be real.", "The moments vanish in a run with spin–orbit coupling, so the magnetic order that is given may exist only without it."]}, "run_times": {"this_property": ["Our DFT code, r²SCAN single point with Bader charges (4 atoms, 3,888 k-points, spin-polarised): 2.7 min on 4 vCPUs (Intel Xeon)."]}}